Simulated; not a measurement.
{"formula": "Nb2P", "space_group": "Pmma", "property": "orbital make-up of the electronic states", "method": {"name": "r²SCAN, with Löwdin's projections of the states", "program": "our DFT code", "known_error": "In our tests on 61 crystals, our DFT code and VASP agreed within 0.05 eV on a centre and 1 point on a share nine times in ten, but another choice of orbitals often changes a share by 10 to 60% of itself, and typically moves a centre by 0.1 eV, or by 0.3 for an early metal's d and 0.7 for a metal's p."}, "notes": ["Our DFT code projects the states on free atoms' orbitals, made orthogonal by Löwdin's method, and our own script averages over energy, so counts and shares are approximate.", "A shell's centre is the mean energy of the middle 80% of its filled states, over all its element's atoms, and its marks are the means around their 10% and 90% points. Its count includes its share of the bonds, so a formally empty shell has one too.", "Energies are from the Fermi level, and states are counted down to −17 eV. A shell may have gaps between its marks, so its centre is a mean and needn't be a level. Weight in a distant band can pull a mark far out, and the centre too.", "Densities of states are of both spins, and are converged to about 5%, except beside narrow peaks and in dips. Those at the Fermi level are averaged over about 0.1 eV, so beside a steep edge they take in its tail.", "The rest of the states lies in shells that aren't named, such as most elements' outer s, or in no orbital, as between the atoms. Most metals' empty p shells aren't projected on, so their neighbours' counts and shares take in part of that weight."], "caution": "The crystal's structure or ground state is in some doubt; see the notes after the results.", "structure": {"cell": {"a": 18.019, "b": 3.452, "c": 13.863}, "sites": [["Nb", "2a", 0, 0, 0], ["Nb", "2d", 0, 0.5, 0.5], ["Nb", "2e", 0.25, 0, 0.1119], ["Nb", "2e", 0.25, 0, 0.6136], ["Nb", "2e", 0.25, 0, 0.8808], ["Nb", "2f", 0.25, 0.5, 0.4391], ["Nb", "4i", 0.062, 0, 0.6566], ["Nb", "4i", 0.1208, 0, 0.4305], ["Nb", "4j", 0.0007, 0.5, 0.8387], ["Nb", "4j", 0.1428, 0.5, 0.9959], ["Nb", "4j", 0.1625, 0.5, 0.238], ["Nb", "4j", 0.1649, 0.5, 0.7593], ["P", "2e", 0.25, 0, 0.3098], ["P", "4i", 0.1034, 0, 0.8632], ["P", "4i", 0.1046, 0, 0.127], ["P", "4j", 0.0455, 0.5, 0.3292], ["P", "4j", 0.1438, 0.5, 0.5683]], "relaxed_in": "r²SCAN", "starting_structure": "a calculated one from the Materials Project"}, "values": {"filled_shells": {"Nb 4d": {"electrons_per_atom": 4.3, "centre_eV": -2.86, "lower_mark_eV": -6.8, "upper_mark_eV": -0.8}, "P 3p": {"electrons_per_atom": 3.5, "centre_eV": -5.03, "lower_mark_eV": -6.6, "upper_mark_eV": -2.8}}, "states_at_the_fermi_level_per_eV_per_atom": 0.41, "mean_states_per_eV_per_atom_in_ranges_from_the_fermi_level": {"−1.5 to 0 eV": 0.49, "−0.3 to 0 eV": 0.37, "0 to 0.3 eV": 0.51, "0 to 1.5 eV": 0.69}, "shares_at_the_fermi_level_percent": {"Nb 4d": 88, "P 3p": 6, "the rest": 6}, "states_at_the_fermi_level_per_eV_per_atom_of_its_element": {"Nb 4d": 0.54, "P 3p": 0.07}}, "ground_state": {"method": "r²SCAN", "program": "our DFT code", "energy_above_hull_meV_per_atom": 0, "magnetic_order": "none"}, "notes_on_the_results": {"notes": ["Within 1.5 eV of the Fermi level the density of states, per eV and atom and averaged over about 0.1 eV, is highest (0.89) at +1.40 eV. Within 1.5 eV of the Fermi level it is lowest (0.36) at −0.25 eV.", "The remaining notes are on the crystal's structure and ground state.", "Learned potentials relaxed some other structures of this formula and put them higher, and DFT didn't calculate them, so one may still be lower."]}, "run_times": {"this_property": ["Our DFT code, r²SCAN single point with density of states (54 atoms, 90 k-points, 380-point k-mesh for the density of states): 8.2 min on 16 vCPUs (AMD EPYC)."]}}